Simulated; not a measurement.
{"material": "amorphous Y₄₇Hf₂₇Zr₂₆ oxide", "family": "amorphous high-κ oxides", "design": {"base": "Y", "second": "Zr", "second_percent": 26, "third": "Hf", "third_percent": 27, "fourth": null, "fourth_percent": 0, "nitrogen": 0}, "nominal_atomic_percent": {"Hf": 9.76, "O": 63.83, "Y": 17.0, "Zr": 9.4}, "method": "The learned potential PET-MAD-S 1.6 cooled 6 melts of about 100 atoms (starting temperature 4300 to 4500 K) at 97 to 300 K/ps, with its pressure corrected to DFT's, to 45% of their starting temperature, and then to 300 K in a few ps. r²SCAN+rVV10 then relaxed each glass's atoms and volume at 0 K. Springs kept the hot anions from pairing. So fast a quench leaves more disorder than a real glass has, and the composition may really crystallise or unmix. VASP then calculated the cells in r²SCAN+rVV10 at one k-point, without spin. A cell counts as relaxed if no force is over 0.15 eV/Å. A learned potential proposes how the ions follow a strain or a field, and directions in which it slides are pinned. That can leave one cell's modulus a fifth too high. The moduli are Voigt's averages, an upper bound. Neighbours are counted within 1.32 times the cation's usual distance to its three nearest anions, and their means are over the cations. The mean bond length averages each kind of bond's median. The formation energy is from the elements' crystals and molecules, whose runs had their own cutoff and k-meshes, with no correction. The electrons' responses are plain r²SCAN's. The spectrum is of independent electrons on a finer mesh, with the empty bands raised by HSE06's shift. Tauc's line is fitted where α is 30,000 to 200,000 per cm, and no gap is given where it ends well below the cells' lowest transitions. The index is at 633 nm, from ε∞ in a finite field, with that spectrum's dispersion.", "check_against_measurements": {"summary": "Against measurements on dense films and bulk glasses of oxides and oxynitrides, this method's mean error, and its root-mean-square error in a change, were: density 1% low and 5% (45 cases); Young's modulus 18% low and 21% (29 cases); index 1% high and 3% (34 cases); dielectric constant κ 3% low and 37% (76 cases); Tauc gap 13% low and 23% (31 cases, and 1 with no value). Over amorphous materials of all sorts, they were 1% high and 2% for 50 bond lengths, and 1% high and 13% for 53 coordination numbers. No formation energy or thermal conductivity was compared.", "properties": {"density": {"bar": "met", "least_change_taken_as_resolved": "12%"}, "Young's modulus": {"bar": "missed, with an error in a change of 21% (23% among films), against a bar of 11% and 64% for predicting no change", "least_change_taken_as_resolved": "26%"}, "refractive index": {"bar": "missed, with an error in a change of 4.1% among films, against a bar of 3.5% and 19% for predicting no change", "least_change_taken_as_resolved": "7%"}, "dielectric constant κ": {"bar": "missed, with an error in a change of 37% (45% among films), against a bar of 15% and 90% for predicting no change", "least_change_taken_as_resolved": "57%"}, "Tauc gap": {"bar": "missed, with an error in a change of 23%, against a bar of 9% and 39% for predicting no change", "least_change_taken_as_resolved": "26%"}, "mean bond length": {"bar": "missed, with an error in a change of 2.7% among films, against a bar of 2% and 22% for predicting no change", "least_change_taken_as_resolved": "4%"}, "mean coordination number": {"bar": "missed, with an error in a change of 13% (15% among films), against a bar of 10% and 69% for predicting no change", "least_change_taken_as_resolved": "17%"}}}, "density_g_per_cm3": {"mean": 6.333, "standard_error": 0.08, "cells": 6}, "youngs_modulus_gpa": {"mean": 124.813, "standard_error": 5.282, "cells": 6}, "refractive_index": {"mean": 2.057, "standard_error": 0.011, "cells": 4}, "static_dielectric_constant": {"mean": 19.348, "standard_error": 0.306, "cells": 4}, "tauc_gap_ev": {"mean": 5.374, "standard_error": 0.079, "cells": 4}, "mean_coordination": {"mean": 6.244, "standard_error": 0.083, "cells": 6}, "mean_bond_length_angstrom": {"mean": 2.199, "standard_error": 0.004, "cells": 6}, "formation_energy_ev_per_atom": {"mean": -3.779, "standard_error": 0.007, "cells": 6}, "reuss_lower_bound_on_youngs_modulus_gpa": 110.857, "neighbours": {"Hf": {"O": {"number": 5.932, "median_distance_angstrom": 2.084}}, "O": {"Hf": {"number": 0.914, "median_distance_angstrom": 2.084}, "Y": {"number": 1.734, "median_distance_angstrom": 2.302}, "Zr": {"number": 0.89, "median_distance_angstrom": 2.116}}, "Y": {"O": {"number": 6.51, "median_distance_angstrom": 2.302}}, "Zr": {"O": {"number": 6.089, "median_distance_angstrom": 2.116}}}, "spectrum": {"note": "Near and below the gap it includes the defect states that so fast a quench leaves.", "photon_energy_ev": [4.4, 4.9, 5.4, 5.9, 6.4, 6.9, 7.4, 7.9, 8.4], "epsilon_2": [0.0, 0.0, 0.034, 0.399, 1.35, 2.822, 4.112, 4.796, 5.243]}, "notes_on_the_results": {"remarks": ["3 of the 6 melts showed Bragg peaks at first, and ended amorphous only when cooled again, faster.", "HSE06's highest filled and lowest empty levels at Γ, which may be a defect's, lie 5.17, 5.10, 5.46, 5.18 eV apart in the cells. It puts the six levels on each side of the gap 1.11 eV further apart, on average, than r²SCAN does.", "Tauc's line is fitted to the cells' mean r²SCAN spectrum of independent electrons, raised by that much, where α is 30,000 to 200,000 cm⁻¹. α first reaches 10,000 cm⁻¹ at 5.55 eV and 100,000 cm⁻¹ at 6.20 eV.", "The cells' own indices are 2.086, 2.046, 2.036, 2.059, and those cells' mean density is 6.394 g/cm³."]}, "run_times": ["melt and quench on the learned potential PET-MAD-S 1.6 (with VASP's single points, to correct its pressure), 6 runs (97 to 102 atoms): 7,887 to 11,535 s each on 4 vCPUs (AMD EPYC).", "r²SCAN+rVV10 relaxation in VASP, 6 runs (97 to 102 atoms): 309 to 1,495 s each on 16 vCPUs (AMD EPYC, Intel Xeon).", "r²SCAN response to a field in VASP, 4 runs (97 to 102 atoms): 1,194 to 2,996 s each on 16 vCPUs (AMD EPYC, Intel Xeon).", "r²SCAN+rVV10 force constants in VASP, 4 runs (97 to 102 atoms): 559 to 823 s each on 16 vCPUs (AMD EPYC).", "r²SCAN+rVV10 elastic constants in VASP, 6 runs (97 to 102 atoms): 879 to 1,865 s each on 16 vCPUs (AMD EPYC).", "HSE06 levels in VASP, 4 runs (97 to 102 atoms): 279 to 501 s each on 16 vCPUs (AMD EPYC).", "r²SCAN optical spectrum in VASP, 4 runs (97 to 102 atoms): 802 to 942 s each on 16 vCPUs (AMD EPYC, Intel Xeon)."]}